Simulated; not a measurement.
{"formula": "SnS2", "space_group": "P-3m1", "property": "point defect", "of": {"defect": "Cl on S's site"}, "method": {"name": "r²SCAN+rVV10 supercell at one k-point, searched from several starting structures in PBEsol, corrected for its size, and set against HSE06's band edges", "program": "VASP 6.6.1, with our DFT code for the band edges and the permittivity, and pydefect 0.10.1 for the correction", "known_error": "Twenty donors' levels were 0.15 eV from measured ones on average, but the seven deeper than 0.1 eV were 0.4 off and the worst 1.4; formation energies were 0.5 eV off for Schottky and Frenkel pairs, nearly all in halides, and a like calculation of neutral oxygen vacancies was 0.8 eV off."}, "notes": ["Charges from +1 to −1 were calculated, in a supercell of 54 atoms whose images lie 11.0 Å apart. There, at one mean-value k-point, away from Γ, VASP relaxed nine defect structures with PBEsol, and then, with r²SCAN+rVV10, the best at each charge that the defect held. A relaxation stops, often at its first step in the second functional, once it is predicted to gain under 4 meV more in the first or 8 meV in the second, and that gain is counted. One that runs out of steps may have up to 50 meV left. The size correction (after Kumagai and Oba) uses a static permittivity of 5.6 to 17.0 by axis.", "Only the nearest neighbours are listed, so longer bonds may be left out.", "The remaining notes are on the crystal's structure and ground state.", "The gap in r²SCAN+rVV10 is typically 20 to 30% too narrow, by our tests."], "caution": "Some of these results are doubtful; see the notes after them.", "values": {"host_band_gap_eV": 2.32, "stable_charges": [1, 0], "further_charges_may_be_stable": true, "transition_levels": [{"charges": "+1/0", "above_valence_band_eV": null, "below_conduction_band_eV": null}], "formation_energy_with_fermi_level_at_valence_band_top_eV": {"+1": -1.15, "0": null, "-1": 3.27}, "formation_energy_with_fermi_level_in_mid_gap_eV": 0.01, "growth_for_these_energies": {"favours_the_defect": "most", "chemical_potentials_from_elements_at_0_K_eV": {"Cl": -1.56, "S": -0.52}, "in_equilibrium_with": ["solid SnCl₂ from the Materials Project"]}, "unpaired_electrons": {"+1": 0, "0": 1}}, "structure": {"cell": {"a": 3.661, "c": 5.965}, "sites": [["Sn", "1a", 0, 0, 0], ["S", "2d", "1/3", "2/3", 0.2455]], "relaxed_in": "r²SCAN+rVV10", "starting_structure": "a measured one from the Crystallography Open Database"}, "ground_state": {"method": "r²SCAN+rVV10", "program": "our DFT code", "energy_above_hull_meV_per_atom": 0, "magnetic_order": "none"}, "notes_on_the_results": {"notes": ["Aligned by the mean electrostatic potential, HSE06's valence-band top lies 0.39 eV below r²SCAN+rVV10's, and its conduction-band bottom 0.19 eV above r²SCAN+rVV10's, whose gap is 1.74 eV with the supercell's settings. These values leave out spin–orbit coupling, which hardly changes the ground state's gap. Unless it is said below, a deep level stays put while those edges move, so its depth changes by that edge's shift.", "It isn't known whether the defect can turn negative.", "At a charge of +1, it has 3 Sn at 2.73 to 2.78 Å, where S had 3 Sn at 2.57 Å. At a charge of 0 the defect has the localised electron. 29% of its orbital is on one Sn, with 32% in all on four S nearby. The Sn's 5 bonds to S, of 2.50 to 2.54 Å, lengthen by between 0.04 and 0.09 Å, and its bond to Cl, of 2.78 Å, lengthens by 0.08 Å.", "The following capture's numbers are only for information, and aren't settled, since the energy of one of its two charges isn't. At a charge of 0 the defect can capture a hole from the valence-band top, which frees 1.89 eV. The atoms then move, by 1.6 amu^½ Å in mass-weighted distance, and give 0.35 eV to phonons, so the emission peaks at 1.54 eV. Of that relaxation, 0.14 eV is the correction for the cell's size, mostly for the ions' polarisation beyond it. The motion and its forces are only those within the cell. By the forces that set off that motion, the phonons' mean energy is 33 meV, and so the Huang–Rhys factor is 11. That makes the band 0.25 eV wide at half its height in the cold, and 0.34 eV at 300 K. The two states' parabolas cross 1.7 eV up, which is the classical barrier to capture without light. Any error in HSE06's gap passes into these energies.", "At a charge of −1 the extra electrons spread widely from each of the search's usual starting structures that settled in PBEsol, whose conduction band lies too low. So four distorted starting structures were relaxed again at a k-point where that band lies 0.23 eV higher. The lowest structure that kept those electrons localised was relaxed in r²SCAN+rVV10 at the usual k-point, and kept them there too.", "At a charge of 0 the electron is loosely trapped. In our tests such ones came out up to 1.1 eV deeper than in HSE06, so that charge's energy and levels aren't settled.", "These numbers aren't settled, and are only for information. With the Fermi level at the valence-band top, the formation energy came out at 0.74 eV at a charge of 0. A localised carrier's energy is from an orbital of the distorted cell without it, and moves with its band edge from r²SCAN to HSE06. Counted from the valence-band top, the runs put the level (+1/0) at 1.89 eV.", "Cl₂ is taken as no richer than at 1000 K and 1 bar, and all else is at 0 K. With the Fermi level less than 1.15 eV above the valence-band top its energy is below zero, so it would form until it had pushed the Fermi level back."]}, "run_times": {"this_property": ["Our DFT code, r²SCAN single point, 2 runs (3 atoms): 3 s (196 k-points) and 4 s (700 k-points) on 4 vCPUs.", "Our DFT code, r²SCAN single point with band energies, 4 runs (3 atoms): from 3 s (196 k-points, bands at 32 k-points) to 7 s (288 k-points, bands at 4 k-points) on 4 vCPUs, summing to 18 s.", "Our DFT code, HSE06 single point with band energies (3 atoms, 196 k-points, bands at 3 k-points): 13 s on 16 vCPUs (AMD EPYC).", "Our DFT code, r²SCAN DFPT Γ-point phonons, permittivity and Born charges with their ground state (3 atoms, 243 k-points, further k-points of its own for the field's response): 20 s on 4 vCPUs (AMD EPYC).", "pydefect, finite-size charge corrections, 13 runs: 2 to 6 s each on 4 vCPUs, summing to 36 s.", "Its runs, timed or not, include those on the perfect crystal, and any on an element, but not those behind its hull of competing phases."]}}